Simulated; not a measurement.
{"case": "Al in place of Ge at the interface of TiGe₂(010) on Ge(001)", "method": "The results below are calculated by density functional theory, and not measured. Each follows the name of its functional. The learned potential PET-MAD relaxed 288 starting structures. From its lowest and displacements of the best, r²SCAN in our DFT code (PAW, 500 eV, Gaussian smearing of 0.1 eV) relaxed 29 to 0.02 eV/Å on a shifted 3×3 k-mesh, and gave the listed sites' values on 5×5. The slab has a dipole correction. Its two ends are held, at the distance that PET-MAD's relaxation or else the clean cell gave, unless r²SCAN's stress across it was over 0.3 GPa and so reset that. HSE06, also in our DFT code, ran on the whole cell at r²SCAN's structures. Its value is its difference from r²SCAN on 2×2, added to r²SCAN's. Taking that on 2×2 with another shift instead moves the energies and shifts that are given by up to 0.03 eV. For 3 of HSE06's sites our DFT code warned that a state with a gap or unpaired electrons might lie lower, which wasn't pursued. Band edges are the bulk crystal's in the same functional, placed in the cell by the potential at its atoms. A site has spin only where a moment is given. Nothing has spin–orbit coupling.", "check_against_measurements": "This method failed its check against measurements: r²SCAN missed 14 segregation and partition energies at silicides and germanides by 0.46 eV (root mean square), against 0.28 eV for guessing zero, though nearly all of those rest on one study each and about half weren't at equilibrium. Its shifts at the lowest site missed 22 measured changes in the effective barrier, mostly at unknown densities of dopant, by 0.26 eV, against 0.29 eV for guessing no change, and had the right sign for only 11 of the 15 that were 0.1 eV or more. No measurement tested the segregation energy from the semiconductor's interior, which site is lowest, the barriers themselves, or any value in HSE06 or at the lower density.", "numerical_checks": "In 24 cases at contacts, r²SCAN single points in VASP came within 0.08 eV of our DFT code's for one segregation energy each and any shift, and a finer k-mesh moved those by up to 0.04 eV. A longer search found no lower site for that energy but for a form of Se in Si that only a dense sheet can take. A slab thinner by a fifth moved four dopants' energies at one contact by up to 0.07 eV from the semiconductor's interior and 0.13 eV from the metal's.", "limits": "This is one ordered interface at 0 K, with one dopant atom in each cell. It has no steps, dislocations, vacancies, clusters or second phases, which can dominate a real sample, and nothing tests whether so much of the dopant would dissolve.", "interface": "Calculated figures here are r²SCAN's, unless another method is named. TiGe₂ (C54, space group Fddd, with a = 8.62, b = 5.04 and c = 8.75 Å before straining) is laid with its (010) face on Ge(001), and its [1 0 0] direction along the semiconductor's [3 1 0]. The semiconductor has r²SCAN's own lattice, and the contact is strained to fit it, by +4.1% along that direction and +2.6% across it. That leaves it under a mean tension of 5.4 GPa, which a relaxed film lacks. That stress lowers a dopant's energy inside the contact by about 0.17 eV for each 5 Å³ that it adds, and does the opposite for one that shrinks the crystal. This orientation was picked because it fits a small cell, and needn't be the one in which a real film grows. The Ge ends in a plane of 5 Ge, with 1 bond between those atoms. The next plane has 2 Ge and 1 Ti, and the one over it 3 Ge and 2 Ti. At the interface, 3 Ge and 1 Ti lie off the contact's own sites, and are counted with it. The bonds from the semiconductor to the contact, up to 1.2 times the sum of the covalent radii, are 10 Ge–Ti of 2.63 to 3.35 Å and 5 Ge–Ge of 2.53 to 2.79 Å. The slab has 30 Å of the semiconductor under 16 Å of the contact. The contact's far face is held on the strained crystal's sites, and is covered by 2 hydrogen atoms, since it turned magnetic when bare. The clean slab is calculated without spin, though r²SCAN would give that face moments of up to 0.3 μB an atom. Hydrogen closes every bond of the semiconductor's far face. The learned potential PET-MAD searched over where each crystal ends and how the two lie, with single atoms of Ti and Ge added or removed, and r²SCAN relaxed 10 of its lowest structures. The lowest of those was taken. Short anneals with that potential then found no lower arrangement of the same atoms. The search may have missed a lower structure, and kept only abrupt ones, so any mixing or further reaction of the two crystals is left out. The structure wasn't compared with a measured one.", "definitions": "The segregation energy is that of the cell with Al on the lowest site found at the interface, less that with it on the lowest found in one side's interior, both in place of Ge. It is negative where the dopant prefers the interface, which reaches from about 3.7 Å under the boundary to 3.3 Å over it. The boundary is the height at which Ge, below, meets TiGe₂. The energies in sites count from that lowest site at the interface. Every cell is neutral and has one dopant, so in an interior too the dopants form a sheet. Its carriers can pass to the other side, 1 to 2 nm away, so that reference isn't a bulk crystal's at a set Fermi level. The shift is the doped cell's barrier for electrons less the clean cell's, from the electrostatic potential at the deep atoms of each side, so that it includes any band bending in the first 1 to 2 nm. The barrier for holes changes by as much the other way. A barrier lies between the Fermi level and a band edge of bulk Ge, and is negative where the Fermi level is in that band. Al was also tried in place of Ti or as an interstitial, with DFT only where the potential put that near the lowest. Sites that replace different atoms are compared at the chemical potentials that the crystals Ge and TiGe₂ set.", "warnings": ["In r²SCAN the fit leaves TiGe₂ under a mean tension of 5.4 GPa, which can move a misfitting dopant's energy there by tenths of an eV from a relaxed film's.", "There is no value at a lower density, so how far the results are from a lone dopant's is untested.", "Some of these results are doubtful; see the notes after them."], "dopant_density_in_1e14_per_cm2": 1.24, "segregation_energy_eV": {"from the interior of Ge": {"r2SCAN": -0.51, "HSE06": -0.68}, "from the interior of TiGe₂": {"r2SCAN": -0.06, "HSE06": -0.07}}, "electron_barrier_shift_eV": {"r2SCAN": 0.08, "HSE06": 0.11}, "lowest_site_at_the_interface": {"relaxed_in": "r2SCAN", "place": "the second atomic layer of Ge", "sort": "in place of Ge", "height_over_the_boundary_A": -1.7, "neighbours": "4 Ge at 2.48 to 2.62 Å", "replaces_atom": 119}, "partition_energy_eV": {"inside TiGe₂ less inside Ge": {"r2SCAN": -0.44, "HSE06": -0.61}}, "barriers_eV": {"r2SCAN": {"clean": {"for electrons": 0.32, "for holes": 0.03}, "doped": {"for electrons": 0.4, "for holes": -0.05}}, "HSE06": {"clean": {"for electrons": 0.59, "for holes": 0.16}, "doped": {"for electrons": 0.7, "for holes": 0.05}}}, "sites": [{"relaxed_in": "r2SCAN", "place": "the interior of Ge", "sort": "in place of Ge", "height_over_the_boundary_A": -16.1, "neighbours": "4 Ge at 2.46 Å", "replaces_atom": 49, "counts_as_the_interface": false, "energy_eV": {"r2SCAN": 0.51, "HSE06": 0.68}, "raises_the_upper_ends_levels_against_the_lowers_by_eV": {"r2SCAN": -0.22}}, {"relaxed_in": "r2SCAN", "place": "the seventh atomic layer of Ge", "sort": "in place of Ge", "height_over_the_boundary_A": -9.0, "neighbours": "4 Ge at 2.46 Å", "replaces_atom": 74, "counts_as_the_interface": false, "energy_eV": {"r2SCAN": 0.46}, "raises_the_upper_ends_levels_against_the_lowers_by_eV": {"r2SCAN": -0.12}}, {"relaxed_in": "r2SCAN", "place": "the third atomic layer of Ge", "sort": "in place of Ge", "height_over_the_boundary_A": -3.2, "neighbours": "4 Ge at 2.48 to 2.50 Å", "replaces_atom": 103, "counts_as_the_interface": true, "energy_eV": {"r2SCAN": 0.25, "HSE06": 0.3}, "electron_barrier_shift_eV": {"r2SCAN": 0.1, "HSE06": 0.17}}, {"relaxed_in": "r2SCAN", "place": "the second atomic layer of Ge", "sort": "in place of Ge", "height_over_the_boundary_A": -1.7, "neighbours": "4 Ge at 2.48 to 2.62 Å", "replaces_atom": 119, "counts_as_the_interface": true, "energy_eV": {"r2SCAN": 0.0, "HSE06": 0.0}, "electron_barrier_shift_eV": {"r2SCAN": 0.08, "HSE06": 0.11}}, {"relaxed_in": "r2SCAN", "place": "the first atomic layer of Ge", "sort": "in place of Ge", "height_over_the_boundary_A": -0.6, "neighbours": "5 Ge at 2.52 to 2.81 Å and 1 Ti at 2.75 Å", "replaces_atom": 100, "counts_as_the_interface": true, "energy_eV": {"r2SCAN": 0.07}, "electron_barrier_shift_eV": {"r2SCAN": 0.05}}, {"relaxed_in": "r2SCAN", "place": "the first atomic layer of Ge", "sort": "in place of Ge", "height_over_the_boundary_A": -0.4, "neighbours": "4 Ge at 2.51 to 2.74 Å and 1 Ti at 2.81 Å", "replaces_atom": 110, "counts_as_the_interface": true, "energy_eV": {"r2SCAN": 0.01, "HSE06": -0.01}, "electron_barrier_shift_eV": {"r2SCAN": 0.04, "HSE06": 0.06}}, {"relaxed_in": "r2SCAN", "place": "the second atomic layer of TiGe₂", "sort": "in place of Ge", "height_over_the_boundary_A": 1.5, "neighbours": "4 Ge at 2.42 to 2.72 Å and 2 Ti at 2.64 to 2.94 Å", "replaces_atom": 138, "counts_as_the_interface": true, "energy_eV": {"r2SCAN": 0.08}, "electron_barrier_shift_eV": {"r2SCAN": 0.0}}, {"relaxed_in": "r2SCAN", "place": "the interior of TiGe₂", "sort": "in place of Ge", "height_over_the_boundary_A": 7.6, "neighbours": "5 Ge at 2.62 to 2.97 Å and 5 Ti at 2.74 to 3.06 Å", "replaces_atom": 179, "counts_as_the_interface": false, "energy_eV": {"r2SCAN": 0.09}}, {"relaxed_in": "r2SCAN", "place": "the interior of TiGe₂", "sort": "in place of Ge", "height_over_the_boundary_A": 8.9, "neighbours": "5 Ge at 2.61 to 2.97 Å and 5 Ti at 2.75 to 3.07 Å", "replaces_atom": 182, "counts_as_the_interface": false, "energy_eV": {"r2SCAN": 0.06, "HSE06": 0.07}}], "change_in_an_electrons_potential_energy": {"about": "In r²SCAN, with the dopant on that lowest site: the median over the other atoms in slices of 4 Å, against the deep atoms of Ge.", "height_over_the_boundary_A": [-30, -26, -22, -18, -14, -10, -6, -2, 2, 6, 10, 14, 16], "eV": [0.0, 0.0, 0.0, 0.0, 0.01, 0.02, 0.04, 0.02, -0.09, -0.08, -0.08, -0.08, -0.07]}, "structures": {"about": "Cartesian positions in Å, both relaxed in r²SCAN. The doped one has the lowest site at the interface, and began from PET-MAD's relaxed structure. Atoms count from 1.", "cell": [[4.013, 8.0261, 0.0], [-8.0261, 4.013, 0.0], [0.0, 0.0, 62.6344]], "boundary_z": 38.1, "held_atoms": [1, 2, 8, 9, 15, 16, 22, 23, 29, 30, 36, 37, 38, 39, 40, 41, 42, 43, 44, 45, 169, 172, 173, 174, 175, 176, 193, 196, 197, 198, 199, 200, 201, 202], "clean": ["Ge -4.317 3.997 7.883", "Ge -3.966 6.003 9.213", "Ge -1.964 1.995 10.626", "Ge -2.014 4.001 12.040", "Ge 4.006 8.014 13.456", "Ge -0.001 1.995 14.873", "Ge -2.007 10.021 16.292", "Ge -4.317 8.010 7.883", "Ge -3.966 10.017 9.213", "Ge -1.964 6.008 10.626", "Ge -2.014 8.014 12.040", "Ge -0.007 4.001 13.456", "Ge -0.001 6.008 14.874", "Ge -6.020 6.008 16.291", "Ge 3.709 8.010 7.883", "Ge 0.047 1.990 9.213", "Ge -1.964 10.021 10.626", "Ge -6.027 4.001 12.040", "Ge -0.007 8.014 13.456", "Ge -0.001 10.021 14.874", "Ge 2.006 6.008 16.291", "Ge -0.304 3.997 7.883", "Ge 0.047 6.003 9.213", "Ge -5.977 6.008 10.626", "Ge 1.999 4.001 12.040", "Ge -4.020 4.001 13.456", "Ge -4.014 6.008 14.874", "Ge -2.007 1.995 16.292", "Ge -0.304 8.010 7.883", "Ge -3.966 1.990 9.213", "Ge 2.049 6.008 10.626", "Ge 1.999 8.014 12.040", "Ge -4.020 8.014 13.456", "Ge -4.014 10.021 14.874", "Ge -2.007 6.008 16.291", "H -5.823 3.997 7.619", "H -3.665 3.997 6.500", "H -3.666 8.010 6.500", "H -5.823 8.010 7.619", "H 2.203 8.009 7.619", "H -7.678 3.997 6.500", "H 0.348 3.996 6.500", "H -1.811 3.996 7.618", "H -1.810 8.010 7.618", "H 0.349 8.010 6.500", "Ge -6.020 4.001 17.710", "Ge 0.000 8.014 19.128", "Ge 0.000 10.021 20.545", "Ge 2.007 6.007 21.965", "Ge 2.007 8.015 23.382", "Ge -4.010 8.015 24.800", "Ge -4.016 10.021 26.219", "Ge -2.008 6.006 27.638", "Ge -2.018 8.019 29.048", "Ge 0.001 4.002 30.498", "Ge -6.020 8.014 17.710", "Ge -4.013 4.002 19.128", "Ge -4.013 6.008 20.547", "Ge -2.007 1.995 21.964", "Ge -2.006 4.001 23.383", "Ge -4.014 12.027 24.801", "Ge 0.003 1.993 26.221", "Ge -2.008 10.024 27.632", "Ge -6.008 4.004 29.050", "Ge -0.017 8.014 30.459", "Ge 2.006 8.014 17.710", "Ge -4.014 8.014 19.128", "Ge -4.013 10.020 20.546", "Ge -2.005 6.008 21.965", "Ge -2.003 8.015 23.383", "Ge 0.000 4.000 24.803", "Ge 0.001 6.005 26.223", "Ge -6.013 6.011 27.638", "Ge -6.019 8.008 29.071", "Ge -4.001 3.992 30.476", "Ge -2.007 4.001 17.709", "Ge -4.013 12.027 19.128", "Ge 0.000 1.995 20.546", "Ge -2.005 10.020 21.964", "Ge -6.020 4.000 23.383", "Ge 0.003 8.013 24.804", "Ge 0.003 10.022 26.220", "Ge 2.006 6.001 27.644", "Ge 2.003 8.010 29.054", "Ge -4.011 8.012 30.490", "Ge -2.007 8.014 17.710", "Ge 0.000 4.001 19.128", "Ge 0.001 6.008 20.546", "Ge -6.020 6.007 21.965", "Ge -6.019 8.014 23.384", "Ge -4.013 4.001 24.800", "Ge -4.011 6.009 26.216", "Ge -2.003 1.994 27.640", "Ge -1.997 4.001 29.061", "Ge -4.005 12.033 30.455", "Ge -0.012 6.030 31.899", "Ge -6.019 6.008 33.293", "Ge 2.021 4.071 34.597", "Ge -4.032 3.972 36.150", "Ge -4.679 6.112 37.391", "Ge -0.001 10.005 31.891", "Ge 2.011 6.103 33.287", "Ge 2.022 8.025 34.861", "Ge -4.071 8.090 36.052", "Ge -3.947 9.937 37.687", "Ge -3.998 5.991 31.902", "Ge -2.025 1.942 33.332", "Ge -1.991 3.926 34.753", "Ge -7.962 3.998 36.287", "Ge 0.751 2.034 37.564", "Ge -4.007 10.044 31.882", "Ge -2.000 5.974 33.351", "Ge -2.002 8.006 34.742", "Ge 0.090 3.965 36.077", "Ge -0.496 5.888 37.532", "Ge -0.013 1.975 31.902", "Ge -2.004 10.008 33.308", "Ge -6.051 3.995 34.725", "Ge -0.050 8.008 36.244", "Ge -0.344 10.064 37.753", "Ti -0.014 3.881 39.415", "Ti -3.162 2.598 40.757", "Ge -3.361 7.160 39.473", "Ge -5.125 4.193 39.696", "Ge -3.938 11.233 40.814", "Ge -6.399 6.238 40.622", "Ti 1.880 7.693 42.160", "Ti -1.082 6.689 43.173", "Ge -5.523 3.022 42.038", "Ge -2.810 8.366 42.038", "Ge -5.832 7.307 43.230", "Ge -4.474 9.988 43.286", "Ti -0.130 3.659 44.441", "Ge -3.470 6.980 44.469", "Ge -4.815 4.372 44.485", "Ti -2.197 9.710 39.639", "Ti -5.111 8.637 40.775", "Ge 2.001 8.142 39.625", "Ge 1.743 5.841 38.697", "Ge -1.727 5.338 40.879", "Ge -0.437 8.145 40.802", "Ti -4.151 5.683 41.913", "Ti -7.201 4.676 43.215", "Ge 0.620 5.046 41.954", "Ge -0.767 2.286 41.853", "Ge 0.185 9.393 43.241", "Ge -2.478 3.963 43.213", "Ti -2.136 9.692 44.517", "Ge -1.471 0.998 44.505", "Ge 1.209 6.349 44.527", "Ge -1.886 2.265 38.481", "Ti -2.751 4.735 38.621", "Ti -3.149 2.679 45.737", "Ge -3.812 11.367 45.736", "Ge -6.510 6.018 45.738", "Ti 1.873 7.686 46.969", "Ti -1.136 6.676 48.206", "Ge -5.481 3.017 46.973", "Ge -2.818 8.325 46.977", "Ge -5.819 7.342 48.217", "Ge -4.470 10.018 48.205", "Ti -0.133 3.666 49.464", "Ti -3.140 2.665 50.707", "Ge -3.474 6.982 49.465", "Ge -4.813 4.366 49.461", "Ge -3.784 11.350 50.739", "Ge -6.511 6.014 50.738", "Ti 1.876 7.683 51.925", "Ti -1.133 6.675 53.171", "Ge -5.412 3.094 51.994", "Ge -2.873 8.256 52.000", "Ge -5.812 7.353 53.171", "Ge -4.481 10.014 53.172", "Ti -0.128 3.669 54.413", "Ge -3.476 7.004 54.413", "Ge -4.807 4.343 54.413", "Ti -5.145 8.658 45.739", "Ge -1.781 5.321 45.715", "Ge -0.474 8.031 45.747", "Ti -4.140 5.678 46.951", "Ti -7.155 4.675 48.215", "Ge 0.546 5.006 46.987", "Ge -0.812 2.326 46.987", "Ge 0.191 9.363 48.213", "Ge -2.468 4.010 48.212", "Ti -2.142 9.683 49.463", "Ti -5.145 8.686 50.708", "Ge -1.475 0.959 49.459", "Ge 1.210 6.379 49.458", "Ge -1.776 5.330 50.738", "Ge -0.495 8.020 50.738", "Ti -4.143 5.674 51.929", "Ti -7.153 4.669 53.171", "Ge 0.606 5.098 51.992", "Ge -0.866 2.237 51.996", "Ge 0.208 9.360 53.171", "Ge -2.475 3.995 53.172", "Ti -2.135 9.689 54.413", "Ge -1.470 0.984 54.413", "Ge 1.213 6.350 54.413", "H -0.134 3.675 56.134", "H -2.142 9.676 56.134"], "doped": ["Ge -4.317 3.997 7.892", "Ge -3.966 6.003 9.222", "Ge -1.963 1.994 10.636", "Ge -2.012 4.001 12.051", "Ge 4.008 8.017 13.469", "Ge 0.002 1.998 14.888", "Ge -2.004 10.028 16.307", "Ge -4.317 8.010 7.892", "Ge -3.966 10.017 9.222", "Ge -1.963 6.007 10.636", "Ge -2.012 8.014 12.051", "Ge -0.005 4.004 13.469", "Ge 0.002 6.012 14.888", "Ge -6.017 6.015 16.307", "Ge 3.709 8.010 7.891", "Ge 0.047 1.990 9.221", "Ge -1.963 10.020 10.636", "Ge -6.025 4.001 12.051", "Ge -0.005 8.017 13.469", "Ge 0.002 10.025 14.888", "Ge 2.009 6.015 16.307", "Ge -0.304 3.997 7.891", "Ge 0.047 6.003 9.221", "Ge -5.977 6.007 10.636", "Ge 2.001 4.001 12.051", "Ge -4.018 4.004 13.469", "Ge -4.011 6.012 14.888", "Ge -2.004 2.002 16.307", "Ge -0.304 8.010 7.891", "Ge -3.966 1.990 9.221", "Ge 2.049 6.007 10.636", "Ge 2.001 8.014 12.051", "Ge -4.018 8.017 13.469", "Ge -4.011 10.025 14.888", "Ge -2.004 6.015 16.307", "H -5.823 3.997 7.627", "H -3.665 3.997 6.509", "H -3.666 8.010 6.509", "H -5.823 8.010 7.628", "H 2.203 8.009 7.628", "H -7.678 3.997 6.509", "H 0.348 3.996 6.509", "H -1.811 3.996 7.627", "H -1.810 8.010 7.626", "H 0.349 8.010 6.509", "Ge -6.016 4.009 17.727", "Ge 0.004 8.025 19.146", "Ge 0.006 10.033 20.565", "Ge 2.013 6.023 21.986", "Ge 2.013 8.031 23.405", "Ge -4.003 8.034 24.824", "Ge -4.007 10.041 26.243", "Ge -1.999 6.030 27.668", "Ge -2.009 8.044 29.078", "Ge 0.015 4.034 30.533", "Ge -6.016 8.022 17.727", "Ge -4.009 4.013 19.146", "Ge -4.007 6.020 20.567", "Ge -2.001 2.010 21.985", "Ge -1.999 4.017 23.406", "Ge -4.007 12.048 24.826", "Ge 0.011 2.014 26.248", "Ge -2.000 10.047 27.660", "Ge -5.997 4.026 29.081", "Ge -0.004 8.042 30.486", "Ge 2.010 8.022 17.727", "Ge -4.009 8.025 19.147", "Ge -4.007 10.032 20.566", "Ge -2.000 6.023 21.987", "Ge -1.997 8.031 23.407", "Ge 0.007 4.019 24.827", "Ge 0.008 6.025 26.249", "Ge -6.005 6.034 27.667", "Ge -6.009 8.034 29.100", "Ge -3.992 4.019 30.513", "Ge -2.003 4.009 17.727", "Ge -4.009 12.038 19.147", "Ge 0.005 2.007 20.566", "Ge -2.000 10.036 21.986", "Ge -6.013 4.017 23.405", "Ge 0.010 8.033 24.829", "Ge 0.011 10.043 26.246", "Ge 2.015 6.024 27.669", "Ge 2.012 8.035 29.077", "Ge -4.002 8.041 30.522", "Ge -2.003 8.022 17.727", "Ge 0.004 4.012 19.146", "Ge 0.006 6.019 20.566", "Ge -6.014 6.023 21.986", "Ge -6.012 8.030 23.407", "Ge -4.007 4.021 24.825", "Ge -4.003 6.028 26.244", "Ge -1.995 2.021 27.668", "Ge -1.986 4.027 29.096", "Ge -3.999 12.059 30.480", "Ge 0.002 6.066 31.935", "Ge -6.011 6.037 33.330", "Ge 2.005 4.114 34.626", "Ge -3.996 4.041 36.166", "Ge -4.637 6.173 37.394", "Ge 0.018 10.028 31.924", "Ge 2.022 6.165 33.333", "Ge 2.013 8.072 34.932", "Ge -4.068 8.138 36.034", "Ge -3.949 9.960 37.690", "Ge -3.986 6.021 31.939", "Ge -1.999 1.957 33.366", "Ge -1.963 3.961 34.763", "Ge -7.932 4.019 36.284", "Ge 0.810 2.030 37.561", "Ge -4.003 10.073 31.912", "Ge -1.988 6.037 33.389", "Ge -1.961 8.055 34.801", "Ge 0.088 3.990 36.132", "Ge -0.531 5.892 37.625", "Ge 0.000 2.002 31.927", "Ge -1.996 10.018 33.326", "Ge -6.016 4.002 34.743", "Al -0.041 8.037 36.365", "Ge -0.247 10.182 37.859", "Ti -0.026 3.865 39.381", "Ti -3.190 2.574 40.713", "Ge -3.345 7.135 39.473", "Ge -5.183 4.175 39.678", "Ge -3.931 11.219 40.821", "Ge -6.417 6.241 40.627", "Ti 1.869 7.663 42.154", "Ti -1.089 6.665 43.162", "Ge -5.518 2.999 42.032", "Ge -2.813 8.349 42.046", "Ge -5.841 7.297 43.217", "Ge -4.475 9.970 43.284", "Ti -0.138 3.648 44.429", "Ge -3.480 6.959 44.460", "Ge -4.818 4.363 44.475", "Ti -2.212 9.669 39.649", "Ti -5.098 8.626 40.772", "Ge 2.002 8.130 39.641", "Ge 1.735 5.839 38.708", "Ge -1.744 5.298 40.865", "Ge -0.449 8.122 40.804", "Ti -4.165 5.671 41.914", "Ti -7.198 4.674 43.196", "Ge 0.622 5.040 41.937", "Ge -0.788 2.260 41.831", "Ge 0.183 9.376 43.231", "Ge -2.486 3.942 43.192", "Ti -2.135 9.683 44.512", "Ge -1.471 0.985 44.492", "Ge 1.203 6.337 44.521", "Ge -1.823 2.194 38.444", "Ti -2.785 4.673 38.605", "Ti -3.152 2.665 45.726", "Ge -3.813 11.359 45.727", "Ge -6.516 6.008 45.729", "Ti 1.870 7.678 46.959", "Ti -1.139 6.668 48.198", "Ge -5.483 3.006 46.967", "Ge -2.823 8.318 46.969", "Ge -5.822 7.331 48.210", "Ge -4.474 10.015 48.199", "Ti -0.136 3.661 49.456", "Ti -3.140 2.662 50.704", "Ge -3.475 6.977 49.460", "Ge -4.817 4.359 49.458", "Ge -3.785 11.343 50.735", "Ge -6.513 6.014 50.734", "Ti 1.874 7.680 51.921", "Ti -1.133 6.675 53.171", "Ge -5.413 3.091 51.993", "Ge -2.874 8.254 51.997", "Ge -5.812 7.353 53.171", "Ge -4.481 10.014 53.172", "Ti -0.128 3.669 54.413", "Ge -3.476 7.004 54.413", "Ge -4.807 4.343 54.413", "Ti -5.150 8.647 45.732", "Ge -1.786 5.309 45.705", "Ge -0.479 8.021 45.739", "Ti -4.146 5.666 46.942", "Ti -7.156 4.667 48.208", "Ge 0.541 4.997 46.980", "Ge -0.819 2.317 46.979", "Ge 0.190 9.353 48.207", "Ge -2.473 4.003 48.205", "Ti -2.145 9.677 49.453", "Ti -5.146 8.682 50.703", "Ge -1.476 0.954 49.455", "Ge 1.206 6.370 49.454", "Ge -1.777 5.325 50.735", "Ge -0.496 8.019 50.735", "Ti -4.145 5.672 51.925", "Ti -7.153 4.669 53.171", "Ge 0.606 5.096 51.991", "Ge -0.868 2.234 51.995", "Ge 0.208 9.360 53.171", "Ge -2.475 3.995 53.172", "Ti -2.135 9.689 54.413", "Ge -1.470 0.984 54.413", "Ge 1.213 6.350 54.413", "H -0.134 3.675 56.134", "H -2.142 9.676 56.134"]}, "notes_on_the_results": {"warnings": ["In r²SCAN the Fermi level of the clean and doped cells lies at or past a band edge of Ge. Carriers then limit the shift, which depends on the method's gap and the slab's thickness."]}, "run_times": ["r²SCAN relaxation in our DFT code, 30 runs (202 to 203 atoms): 484 to 1,088 s each on 32 vCPUs (AMD EPYC).", "search of the dopant's sites with the learned potential PET-MAD (202 atoms): 846 s on 16 vCPUs (AMD EPYC).", "r²SCAN single point in our DFT code, 14 runs (2 to 202 atoms): 5 to 285 s each on 16 vCPUs (AMD EPYC).", "r²SCAN single point in our DFT code, 12 runs (202 atoms): 316 to 1,138 s each on 32 vCPUs (AMD EPYC).", "run in our DFT code that needed a larger machine (202 atoms): 1,026 s on 32 vCPUs (AMD EPYC).", "r²SCAN single point in our DFT code (202 atoms): 1,542 s on 60 vCPUs (Intel Xeon).", "HSE06 single point in our DFT code, 12 runs (202 atoms): 328 to 753 s each on 60 vCPUs (AMD EPYC, Intel Xeon).", "run in our DFT code that needed a larger machine (202 atoms): 1,075 s on 60 vCPUs (Intel Xeon).", "r²SCAN band edges of a bulk crystal in our DFT code, 2 runs (2 atoms): 6 to 7 s each on 16 vCPUs (AMD EPYC).", "HSE06 band edges of a bulk crystal in our DFT code (2 atoms): 9 s on 16 vCPUs (AMD EPYC)."]}